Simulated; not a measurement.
{"formula": "AlSiAsS", "space_group": "P3m1", "property": "spin–orbit splittings at the band edges", "method": {"name": "r²SCAN with spin–orbit coupling", "program": "dft", "known_error": "In our tests on 11 semiconductors with no atom heavier than tellurium, r²SCAN's split-off energies were typically 5% under the measured ones (in Carrier and Wei, arXiv:cond-mat/0403409), while its gaps are usually too narrow, and its spin splittings have had only one test against measurement (Sakano et al., arXiv:1205.3005)."}, "notes": ["The bands, and so the gap, were made self-consistent with spin–orbit coupling, with no atom moved.", "The remaining notes are on the crystal's structure and ground state.", "The gap in r²SCAN+rVV10 is typically 20 to 30% too narrow, by our tests."], "structure": {"cell": {"a": 3.641, "c": 7.882}, "sites": [["Al", "1a", 0, 0, 0], ["Si", "1a", 0, 0, 0.3082], ["As", "1b", "1/3", "2/3", 0.4474], ["S", "1c", "2/3", "1/3", 0.8759]], "relaxed_in": "r²SCAN+rVV10", "starting_structure": "a calculated one from the Alexandria database"}, "values": {"r²SCAN_gap_without_the_coupling_eV": 1.38, "r²SCAN_gap_with_the_coupling_eV": 1.37, "valence_top_at": "A", "conduction_bottom_at": "L", "valence_spin_splitting_meV": 0, "valence_spin_splitting_coefficient_α_eV_Å": "under 0.05", "conduction_spin_splitting_meV": 0, "conduction_spin_splitting_coefficient_α_eV_Å": 0.05}, "ground_state": {"method": "r²SCAN+rVV10", "program": "dft", "energy_above_hull_meV_per_atom": 102, "magnetic_order": "none"}, "notes_on_the_results": {"notes": ["Without the coupling, neither edge is a threefold level that lies clear of the other bands, so no split-off energy is given.", "Spins at the valence edge: the band's two branches lie within 1 meV of each other. Near A they have no splitting that is linear in k, or one with a coefficient under 0.05 eV Å. The fit gives about 0.028, which is too small to be resolved here.", "Spins at the conduction edge: the band's two branches lie within 1 meV of each other. Near L they part by 2αk, with a linear coefficient α of 0.05 eV Å roughly along [2 1 0] and next to nothing across it. The spins keep mostly to one axis, along [0 1 0]. Their component along it makes up 99% of their squared length, with each direction of k weighted by its splitting squared. The points that are equivalent to it, or nearly, have other axes, and over them all the share is 50%. Rashba's pattern makes up 57% of the spins' squared length, with the same weights."]}, "run_times": {"this_property": ["r²SCAN single point, 2 runs (4 atoms): 6 s (144 k-points) and 6 s (500 k-points) on 4 vCPUs (AMD EPYC).", "r²SCAN single point with band energies, 4 runs (4 atoms, 144 k-points): from 5 s (bands at 19 k-points) to 7 s (bands at 71 k-points) on 4 vCPUs (AMD EPYC), summing to 23 s.", "r²SCAN+SOC single point with band energies (4 atoms, 144 k-points, with a search for the band edges over many further k-points): 7 s on 16 vCPUs (AMD EPYC).", "Together these used 4.2 vCPU-minutes."]}}